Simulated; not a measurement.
{"formula": "Ag2Zn(SCN)4", "space_group": "C2/c", "property": "effective masses", "method": {"name": "r²SCAN without spin–orbit coupling or phonons, as the bare bands' conductivity masses, averaged over each edge's carriers at 300 K", "program": "The DFT code and BoltzTraP2 26.3.1", "known_error": "We have no test on bands as narrow as its holes', whose masses depend strongly on the functional, and whose real carriers often hop as small polarons, while in our tests the electrons' masses of 12 semiconductors were 8% off HSE06's."}, "notes": ["A carrier's mass is the harmonic mean over directions.", "The distance to the next band is the least at one k-point, among the states within 0.1 eV of the edge.", "Coordinates of k are in the reciprocal axes of the conventional cell.", "The remaining notes are on the crystal's structure and ground state.", "r²SCAN puts Cu's and Ag's filled d levels too high, so such a compound's gap is typically 0.6 to 1.1 eV too narrow, and can close."], "values": {"electron_mass_mₑ": 1.4, "electron_masses_by_direction_mₑ": {"along b": 0.89, "along c": 0.94, "normal to the bc plane": 24}, "electron_density_of_states_mass_mₑ": 1.9, "effective_density_of_conduction_states_at_300_K_per_cm3": 6.5e+19, "conduction_bottom_at": "zone-boundary point k = (1, 0, 0)", "distance_to_the_next_conduction_band_eV": 0.44, "hole_mass_mₑ": 7.2, "hole_masses_by_direction_mₑ": {"at 19° from c": 5.4, "at 19° from the normal to the bc plane": 5.8, "along b": 16}, "hole_density_of_states_mass_mₑ": 7.9, "effective_density_of_valence_states_at_300_K_per_cm3": 5.6e+20, "valence_top_at": "zone-boundary point k = (0.5, 0.5, 0)", "distance_to_the_next_valence_band_eV": 0.01}, "structure": {"cell": {"a": 19.701, "b": 7.784, "c": 7.963, "beta": 96.39}, "sites": [["Ag", "8f", 0.2038, 0.0964, 0.2623], ["Zn", "4e", 0, 0.6658, 0.25], ["C", "8f", 0.082, 0.0637, 0.9613], ["C", "8f", 0.1272, 0.4673, 0.1627], ["N", "8f", 0.0447, 0.8245, 0.4173], ["N", "8f", 0.0743, 0.477, 0.6869], ["S", "8f", 0.134, 0.0926, 0.5256], ["S", "8f", 0.201, 0.391, 0.1201]], "relaxed_in": "r²SCAN", "starting_structure": "a measured one from the Crystallography Open Database"}, "ground_state": {"method": "r²SCAN", "program": "dft", "energy_above_hull_meV_per_atom": 253, "magnetic_order": "none"}, "run_times": {"this_property": ["r²SCAN single point with band energies, 5 runs (30 atoms, 15 k-points): from 12 s (bands at 32 k-points) to 60 s (bands at 320 k-points) on 16 vCPUs, summing to 3.4 min.", "BoltzTraP2, band interpolation and Boltzmann transport (30 atoms, 10 bands, 473 irreducible k-points): 5 s on 4 vCPUs (Intel Xeon).", "Together these used 55 vCPU-minutes."]}}